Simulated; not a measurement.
{"material": "amorphous SiO₂/largely crystalline HfO₂ with an oxide layer of 50% Po and 50% Th", "family": "dipole layers between amorphous silica and largely crystalline hafnia", "design": {"dopant": "Th", "codopant": "Po", "share": 50}, "added_cations_1e14_per_cm2": {"Po": 3.63, "Th": 3.63}, "method": "Learned potentials made this structure. NEP89 quenched the two films, and PET-MAD relaxed them, and then, with every mass set to 25 u, melted the middle of the stack at 5000 K, held it at 3200 K for 4.5 ps, cooled it to 1400 K in 9 ps and then to 100 K, and relaxed it. r²SCAN at 500 eV (PAW, Γ point, dipole correction) then relaxed it for up to 12 steps, towards 0.12 eV/Å. Atoms tagged 0 stayed where the potentials put them, and those tagged 2 moved as one body. The undoped stacks' and crystalline oxides' values were calculated beforehand in the DFT code, with the same PAW files. A threshold shift is the vacuum step of a blank, which is the same stack with a layer of HfO₂, less this stack's.", "check_against_measurements": "This method missed its check: for six elements, differences between mean shifts were 0.32 V off, where 0.25 was allowed and predicting no change gives 0.44. That supports a large change's direction, and not its size. The other quantities are unchecked. No measured shift was compared for Po. No measured shift was compared for Th.", "limits": "There is no silicon channel, gate metal or fixed charge, and the layer was put at the interface by hand. The potentials have no explicit long-range electrostatics. PET-MAD's energies favour large dipoles more than r²SCAN's do, so it probably exaggerates differences between layers. The slab's free faces can set its gap. The melt's height is fixed by an assumed volume for each oxide, which the added thickness mostly repeats.", "note": "This is one small glass. Its step scatters from glass to glass by 0.6 to 1.2 V, depending on the layer, so only the mean of many is a prediction. A state's shares are as the DFT code divides it among the atoms, and another division would give other shares.", "zero_of_the_shifts": "The blank only adds HfO₂ to HfO₂, which should shift nothing, yet its vacuum step lies 0.26 ± 0.05 V from that of the stack with no layer, for an unknown cause. So the zero of these shifts is unsure by about that much, and those from the blank were mostly more negative than the measured ones.", "threshold_shift_of_all_cells_V": {"mean": -0.834, "standard_error": 0.07, "cells": 127, "mean_from_the_stack_with_no_layer": -0.569}, "r2SCAN": {"vacuum_step_hafnia_less_silica_eV": -0.83, "slab_gap_eV": 2.975, "highest_filled_state_shares": {"O": 0.86, "Si": 0.0, "Hf": 0.02, "Th": 0.02, "Po": 0.1}, "lowest_empty_state_shares": {"O": 0.47, "Si": 0.01, "Hf": 0.04, "Th": 0.07, "Po": 0.42}, "threshold_shift_V": -0.755, "largest_force_left_eV_per_angstrom": 0.156, "dopants": {"Po": {"effective_coordination_number": 3.94, "oxygen_bond_angstrom": 2.095, "share_of_its_oxygens_on_Si": 0.07, "share_of_its_oxygens_on_Hf": 0.73}, "Th": {"effective_coordination_number": 6.13, "oxygen_bond_angstrom": 2.366, "share_of_its_oxygens_on_Si": 0.17, "share_of_its_oxygens_on_Hf": 0.61}}, "Si_O_Si_bridges": 43, "oxygens_on_one_Si": 10, "O_O_bonds": 0}, "structure_from_the_learned_potentials": {"cell_angstrom": [10.5, 10.5, 30.0], "elements": "O O Si O O O O Si O O O Si O O O Si O Si Si O O O O O O O Si O Si Si O O O Si O O Si O Si O Si O O O O Si O O Si O Si O O O O Si O O Si O O Si Si O O Si Si O Si Si O O O Hf O Hf O Hf Hf Hf Hf Hf O O O O O Hf O O O O O O O Hf O Hf O Hf O Hf O O Hf O Hf O Hf O O O Hf O O O O Hf O O O O O Hf O Hf Hf O O O Hf O Hf O O O O Hf O Hf O O O O Th Th O O O Th O O Po O O Po O O O O O O O O Po O Th Po", "tags": "011101100111100111110100110110010101000001100110000011000111101100001101111222121222221211121211222122211122121111222122121211211211111122222121111111111111111111111111", "positions_angstrom": [[8.967, 6.445, 8.486], [1.979, 7.223, 18.715], [1.377, 3.479, 12.21], [6.081, 6.75, 12.368], [9.405, 0.626, 8.373], [7.369, 5.162, 17.275], [9.299, 5.103, 10.66], [9.169, 3.607, 6.618], [5.308, 5.463, 5.659], [5.399, 4.506, 13.365], [0.192, 0.428, 17.633], [7.306, 2.756, 19.919], [3.599, 8.637, 12.648], [7.286, 8.563, 8.25], [1.901, 3.538, 7.9], [0.37, 0.507, 12.297], [8.008, 10.287, 10.485], [2.026, 4.35, 9.292], [9.418, 10.33, 9.758], [2.854, 9.412, 10.004], [4.008, 9.13, 7.739], [3.597, 4.759, 9.468], [6.119, 5.39, 8.091], [0.86, 5.498, 9.16], [6.144, 1.053, 11.517], [5.86, 9.948, 18.857], [3.455, 10.267, 8.735], [9.432, 6.84, 12.963], [2.917, 9.687, 11.603], [6.698, 5.622, 6.54], [3.082, 10.198, 5.577], [10.4, 0.611, 10.752], [2.336, 0.606, 7.911], [6.848, 10.103, 11.58], [7.866, 4.524, 6.192], [0.991, 1.962, 12.684], [9.377, 0.523, 6.746], [7.292, 7.122, 6.184], [1.704, 3.716, 6.297], [3.676, 7.601, 5.444], [1.979, 0.696, 6.316], [9.866, 0.106, 13.481], [5.026, 6.823, 9.975], [3.804, 6.419, 7.624], [4.608, 0.813, 9.257], [4.322, 3.402, 12.842], [7.94, 4.724, 12.79], [8.884, 2.026, 6.293], [8.414, 7.812, 9.161], [9.402, 3.874, 8.203], [4.685, 5.792, 8.815], [0.396, 0.261, 6.168], [1.59, 3.471, 10.59], [2.784, 3.942, 12.887], [2.661, 4.949, 5.734], [9.754, 5.168, 9.108], [0.123, 4.007, 5.935], [0.186, 4.465, 12.709], [6.632, 5.564, 13.309], [5.737, 9.051, 11.034], [7.644, 7.388, 10.506], [7.172, 8.71, 6.616], [9.381, 5.369, 12.274], [1.44, 9.783, 12.264], [8.358, 9.813, 6.247], [4.127, 9.036, 6.123], [3.829, 6.07, 6.041], [2.122, 2.226, 5.74], [6.095, 7.479, 10.96], [4.723, 1.398, 10.833], [5.762, 9.239, 5.95], [9.711, 8.758, 9.436], [5.703, 7.196, 18.806], [0.261, 3.074, 19.219], [0.328, 4.32, 20.857], [3.799, 9.265, 23.022], [0.298, 5.384, 24.502], [2.046, 1.429, 24.125], [3.912, 1.524, 15.646], [7.295, 4.021, 23.032], [5.507, 5.742, 20.352], [2.047, 6.681, 24.13], [9.037, 5.432, 22.55], [7.299, 7.829, 24.556], [9.035, 0.181, 22.538], [0.297, 7.827, 24.552], [3.87, 9.562, 20.84], [0.297, 4.018, 23.027], [3.761, 6.889, 20.552], [2.182, 9.89, 18.834], [7.312, 1.568, 21.064], [5.55, 8.151, 22.741], [8.702, 2.34, 19.199], [2.046, 5.43, 22.546], [0.201, 9.658, 20.692], [2.178, 4.215, 16.608], [7.294, 2.576, 24.554], [7.296, 9.267, 23.022], [9.044, 2.905, 22.738], [9.198, 5.892, 20.367], [9.046, 8.151, 22.738], [0.296, 9.266, 23.023], [7.291, 0.134, 24.496], [0.186, 1.64, 20.699], [7.327, 8.324, 19.261], [10.295, 8.832, 15.822], [9.043, 1.43, 24.124], [5.545, 2.904, 22.74], [1.958, 0.581, 20.445], [5.548, 5.433, 22.548], [3.778, 4.347, 20.91], [0.73, 5.606, 16.264], [6.567, 10.398, 16.989], [6.231, 1.867, 15.967], [3.798, 0.131, 24.495], [2.048, 2.902, 22.735], [0.297, 2.574, 24.547], [9.054, 0.44, 20.453], [5.544, 0.182, 22.536], [3.797, 7.826, 24.552], [9.66, 4.822, 18.673], [2.047, 8.152, 22.738], [3.695, 5.246, 16.012], [5.548, 6.68, 24.134], [0.156, 3.091, 17.112], [3.867, 3.12, 19.193], [5.545, 1.427, 24.125], [7.012, 6.32, 14.689], [7.245, 4.199, 20.67], [0.289, 0.134, 24.494], [5.563, 0.526, 20.525], [7.334, 6.767, 20.663], [1.979, 5.775, 20.361], [4.735, 10.39, 16.43], [2.093, 4.482, 18.722], [5.01, 4.778, 18.704], [7.294, 5.384, 24.512], [9.046, 6.682, 24.134], [3.794, 2.574, 24.554], [3.797, 4.018, 23.029], [2.044, 0.179, 22.542], [0.346, 6.866, 20.704], [3.797, 5.384, 24.504], [3.86, 1.566, 20.611], [0.246, 1.059, 15.636], [5.596, 6.194, 16.638], [3.558, 0.664, 11.683], [7.087, 8.485, 16.732], [7.316, 9.697, 13.053], [0.145, 8.78, 18.208], [2.058, 2.513, 15.424], [8.54, 9.966, 18.723], [7.418, 1.726, 14.332], [4.555, 2.161, 13.85], [5.918, 2.268, 19.198], [2.656, 8.456, 14.532], [4.589, 2.959, 11.268], [7.309, 9.516, 20.942], [8.125, 0.158, 15.516], [3.81, 2.753, 17.209], [2.02, 2.086, 19.102], [2.458, 10.451, 15.043], [8.999, 2.716, 15.069], [9.005, 7.334, 18.821], [9.333, 4.697, 16.592], [4.278, 7.936, 15.471], [8.6, 8.422, 14.485], [3.648, 8.416, 19.047]]}, "structure_after_r2SCAN": {"cell_angstrom": [10.5, 10.5, 30.0], "elements": "O O Si O O O O Si O O O Si O O O Si O Si Si O O O O O O O Si O Si Si O O O Si O O Si O Si O Si O O O O Si O O Si O Si O O O O Si O O Si O O Si Si O O Si Si O Si Si O O O Hf O Hf O Hf Hf Hf Hf Hf O O O O O Hf O O O O O O O Hf O Hf O Hf O Hf O O Hf O Hf O Hf O O O Hf O O O O Hf O O O O O Hf O Hf Hf O O O Hf O Hf O O O O Hf O Hf O O O O Th Th O O O Th O O Po O O Po O O O O O O O O Po O Th Po", "tags": "011101100111100111110100110110010101000001100110000011000111101100001101111222121222221211121211222122211122121111222122121211211211111122222121111111111111111111111111", "positions_angstrom": [[8.967, 6.445, 8.486], [2.052, 6.882, 18.465], [1.416, 3.446, 12.181], [6.154, 6.672, 12.367], [9.405, 0.626, 8.373], [7.281, 4.31, 16.88], [9.289, 5.043, 10.638], [9.169, 3.607, 6.618], [5.308, 5.463, 5.659], [5.423, 4.402, 13.32], [0.16, 0.132, 17.706], [7.297, 2.398, 19.701], [3.52, 8.425, 12.605], [7.286, 8.563, 8.25], [1.901, 3.538, 7.9], [0.404, 0.505, 12.249], [8.055, 10.227, 10.54], [2.031, 4.355, 9.285], [9.442, 10.316, 9.749], [2.845, 9.396, 9.989], [4.008, 9.13, 7.739], [3.6, 4.763, 9.461], [6.119, 5.39, 8.091], [0.86, 5.498, 9.16], [6.188, 1.047, 11.47], [5.845, 9.564, 18.663], [3.455, 10.267, 8.735], [9.398, 6.716, 12.941], [2.913, 9.573, 11.612], [6.698, 5.622, 6.54], [3.082, 10.198, 5.577], [10.444, 0.61, 10.704], [2.336, 0.606, 7.911], [6.86, 10.087, 11.586], [7.866, 4.524, 6.192], [1.108, 1.917, 12.603], [9.377, 0.523, 6.746], [7.292, 7.122, 6.184], [1.704, 3.716, 6.297], [3.676, 7.601, 5.444], [1.979, 0.696, 6.316], [9.828, 0.191, 13.4], [5.04, 6.809, 9.986], [3.804, 6.419, 7.624], [4.608, 0.813, 9.257], [4.299, 3.324, 12.837], [7.958, 4.558, 12.721], [8.884, 2.026, 6.293], [8.414, 7.812, 9.161], [9.402, 3.874, 8.203], [4.685, 5.792, 8.815], [0.396, 0.261, 6.168], [1.612, 3.464, 10.567], [2.794, 3.948, 12.886], [2.661, 4.949, 5.734], [9.754, 5.168, 9.108], [0.123, 4.007, 5.935], [0.197, 4.387, 12.681], [6.675, 5.417, 13.24], [5.76, 9.009, 11.079], [7.66, 7.374, 10.505], [7.172, 8.71, 6.616], [9.385, 5.257, 12.247], [1.43, 9.748, 12.251], [8.358, 9.813, 6.247], [4.127, 9.036, 6.123], [3.829, 6.07, 6.041], [2.122, 2.226, 5.74], [6.117, 7.44, 10.972], [4.721, 1.335, 10.846], [5.762, 9.239, 5.95], [9.723, 8.747, 9.412], [5.735, 6.81, 18.537], [0.233, 2.724, 19.047], [0.332, 4.016, 20.649], [3.805, 8.92, 22.809], [0.304, 5.039, 24.289], [2.052, 1.084, 23.912], [3.913, 1.163, 15.478], [7.301, 3.676, 22.819], [5.494, 5.398, 20.166], [2.054, 6.336, 23.917], [9.044, 5.086, 22.337], [7.306, 7.484, 24.344], [9.041, -0.164, 22.326], [0.303, 7.482, 24.34], [3.916, 9.202, 20.627], [0.303, 3.673, 22.814], [3.792, 6.566, 20.325], [2.227, 9.526, 18.65], [7.313, 1.227, 20.862], [5.556, 7.806, 22.528], [8.694, 1.967, 18.99], [2.052, 5.085, 22.334], [0.203, 9.304, 20.494], [2.153, 3.87, 16.409], [7.301, 2.231, 24.341], [7.303, 8.922, 22.809], [9.05, 2.56, 22.525], [9.189, 5.544, 20.158], [9.052, 7.806, 22.525], [0.302, 8.921, 22.81], [7.298, -0.211, 24.283], [0.178, 1.301, 20.537], [7.311, 7.966, 19.086], [10.319, 8.573, 15.753], [9.049, 1.086, 23.911], [5.551, 2.56, 22.528], [1.956, 0.236, 20.234], [5.554, 5.088, 22.335], [3.791, 4.019, 20.706], [0.838, 5.219, 15.921], [6.569, 10.138, 16.832], [6.218, 1.481, 15.741], [3.805, -0.214, 24.282], [2.055, 2.557, 22.522], [0.303, 2.229, 24.334], [9.057, 0.11, 20.242], [5.55, -0.163, 22.324], [3.804, 7.481, 24.339], [9.592, 4.453, 18.492], [2.053, 7.806, 22.525], [3.789, 4.674, 15.762], [5.555, 6.335, 23.922], [0.148, 2.8, 16.96], [3.858, 2.752, 19.011], [5.551, 1.082, 23.912], [7.072, 6.108, 14.648], [7.239, 3.844, 20.443], [0.295, -0.211, 24.282], [5.559, 0.163, 20.33], [7.323, 6.428, 20.49], [2.008, 5.465, 20.126], [4.755, 10.009, 16.256], [2.112, 4.158, 18.522], [5.009, 4.418, 18.51], [7.3, 5.039, 24.299], [9.052, 6.337, 23.921], [3.8, 2.229, 24.341], [3.803, 3.673, 22.816], [2.05, -0.166, 22.329], [0.339, 6.568, 20.364], [3.803, 5.039, 24.291], [3.862, 1.213, 20.42], [0.253, 0.734, 15.671], [5.564, 5.628, 16.482], [3.663, 0.496, 11.734], [7.149, 8.269, 16.43], [7.27, 9.738, 13.103], [0.173, 8.382, 18.153], [2.048, 2.139, 15.297], [8.522, 9.569, 18.556], [7.548, 1.471, 14.229], [4.518, 2.053, 13.783], [5.923, 1.884, 18.977], [2.546, 8.101, 14.469], [4.52, 2.888, 11.255], [7.298, 9.172, 20.746], [8.256, -0.003, 15.486], [3.827, 2.286, 17.081], [2.012, 1.775, 18.953], [2.408, 10.07, 15.023], [9.039, 2.556, 15.05], [8.934, 6.932, 18.545], [9.317, 4.376, 16.382], [4.026, 7.476, 15.557], [8.511, 8.206, 14.512], [3.714, 8.091, 18.788]]}, "run_times": ["melt and quench of 2 cells with the learned potential PET-MAD, 64 runs (168 atoms): 4,283 to 6,099 s each on 4 vCPUs (AMD EPYC).", "r²SCAN relaxation, 128 runs (168 atoms): 510 to 3,477 s each on 16 vCPUs (AMD EPYC, Intel Xeon).", "HSE06 single point, 4 runs (168 atoms): 760 to 1,526 s each on 16 vCPUs (AMD EPYC, Intel Xeon)."]}